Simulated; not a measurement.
{"material": "Al0.75Sc0.25N with Zn on 2.08% of the cation sites and O on 2.08% of the anion sites, stress-free", "series": ["Wurtzites with 1 Zn on cation sites and 1 O on anion sites, in a cell of 48 formula units, stress-free: the host changes", "Al0.75Sc0.25N with 1 X on cation sites and 1 O on anion sites, in a cell of 48 formula units, stress-free: the element X changes", "Al0.75Sc0.25N with n Zn on cation sites and n O on anion sites, in a cell of 48 formula units, stress-free: the number n changes"], "method": "Plane-wave PAW DFT in our DFT code, with static nuclei, in a neutral periodic cell of 48 formula units, Al35Sc12ZnN47O. Structures were searched with the learned potential PET-MAD, which also proposed the steps, and relaxed on r²SCAN+rVV10's forces at the k-point (¼, ¼, ¼). Values in r²SCAN, PBEsol and LDA are each relaxed again in that functional, on its own lattice, and HSE06's are single points on the r²SCAN+rVV10 structures. Energies, gaps and charges are taken on four k-points that include Γ, after a search for lower electronic states, which also tries spin in the main method, and in the others if the gap is narrow. A gap is between the last filled and the first empty level there, a defect's included. The smooth cutoff is centred at 570 eV, or 510 eV in HSE06. The cell's size and c/a are free, and it keeps its hexagonal shape. The cations are in one fixed quasi-random arrangement. Coordinations are Hoppe's effective ones, with their weighted bond lengths. The dopants' and vacancies' sites aren't searched again in the reversed state, so it can differ in energy. Uniform reversal is a climbing elastic band on which the columns of atoms along c are held in step. The atoms are otherwise free. A barrier is its top over the starting state. That top wasn't tested for a second unstable direction, so a lower way may lie beside it. The polarisation is half the charge that a reversal moves along c, by Berry phases. Those phases, and the images' and the reversed state's energies, are at (¼, ¼, ¼). The steepest slope is the field along c at which the band's own path would run downhill throughout. Nothing is relaxed in a field, so it only estimates the intrinsic coercive field. Real films switch by nuclei and moving walls, at lower fields. The free path holds no atoms, and its barrier depends on the cell's size. It was searched with PET-MAD, on which its way between the saddles rests. The other methods have only the saddle that is highest in the main one.", "known_errors": ["The checks against measurements give mean differences, for r²SCAN+rVV10 unless another method is named. Our marks were set beforehand. A value's is in brackets, and changes between compositions or stresses have to be within 50% of their size, with 80% going the right way.", "The polarisation, against the remanent one of AlScN, AlBN, AlYN, AlGdN, GaScN and ZnMgO films: 7% off on 15 values (mark 10%); the changes are 37% off; 6 of 6 go the right way. This met our marks.", "The steepest slope of a uniform reversal's energy against its polarisation, in stress-free cells, against alloy films' coercive fields: 4.0 times as large on 9 values (mark 50%). This missed our marks. In clamped AlScN it's 6 times. Films switch by nuclei and moving walls.", "That slope's relative changes, against those of coercive fields: the changes are 39% off; 12 of 14 go the right way. This met our marks.", "Barriers have no measured values. Other dopants weren't checked, nor the effects of vacancies.", "VASP's r²SCAN+rVV10 differs by 1% on 6 barriers (of 228 meV per formula unit on average).", "In undoped crystals, on 24 barriers (of 409 meV per formula unit on average), the differences from the RPA are 3% for r²SCAN+rVV10, 4% for r²SCAN, 8% for PBEsol, 4% for LDA and 2% for HSE06.", "The free path is searched twice, the second time harder, and the lower sound one is kept. ", "Our DFT code warns that the Berry phases' mesh is coarse, but 2×2×4 k-points changed 7 polarisations by 0.2% at most.", "Another quasi-random arrangement of the dopants changed 12 uniform barriers by 4% on average, and 19 meV per formula unit at most."], "starting_state": {"r²SCAN+rVV10": {"a_A": 3.219, "c_A": 5.013, "c_over_a": 1.557, "mean_u": 0.3898, "least_and_most_buckling_of_a_column_A": [0.35, 0.64], "volume_per_cation_site_A3": 22.49, "by_element": {"Al": {"coordination": 4.0, "bond_A": 1.9, "bader_charge_e": 2.5}, "Sc": {"coordination": 4.0, "bond_A": 2.071, "bader_charge_e": 1.89}, "Zn": {"coordination": 3.8, "bond_A": 2.016, "bader_charge_e": 1.08}, "N": {"coordination": 3.8, "bond_A": 1.93, "bader_charge_e": -2.33}, "O": {"coordination": 3.3, "bond_A": 1.955, "bader_charge_e": -1.52}}}, "gap_eV": {"r²SCAN+rVV10": 3.75, "HSE06": 4.69}}, "uniform_reversal": {"by the layered hexagonal structure": {"motion": "Each buckled layer flattens, and buckles the other way.", "barrier_meV_per_formula_unit": {"r²SCAN+rVV10": 128.3, "r²SCAN": 137.6, "PBEsol": 95.8, "LDA": 90.4, "HSE06": 126.9}, "polarisation_uC_per_cm2": {"r²SCAN+rVV10": 117.3, "r²SCAN": 117.5, "PBEsol": 116.1, "LDA": 117.2}, "steepest_slope_as_a_field_there_and_back_MV_per_cm": {"r²SCAN+rVV10": [17.8, 17.2], "r²SCAN": [18.8, 18.4], "PBEsol": [13.8, 13.5], "LDA": [13.5, 13.1]}, "reversed_state's_energy_meV_per_formula_unit": {"r²SCAN+rVV10": 11.1, "r²SCAN": 10.9, "PBEsol": 9.7, "LDA": 10.1}, "r²SCAN+rVV10": {"anions'_mean_travel_against_the_cations_A": 1.108, "effective_charge_of_an_anion_over_that_travel_e": -2.97, "images": {"charge_switched_uC_per_cm2": [0.0, 7.7, 18.7, 34.6, 57.0, 86.9, 122.5, 151.9, 180.3, 201.6, 216.6, 226.9, 234.5], "energy_meV_per_formula_unit": [0.0, 8.6, 33.7, 72.0, 109.3, 124.5, 122.2, 127.9, 113.1, 78.2, 43.0, 19.7, 11.1], "largest_force_left_eV_per_A": 0.04}}, "top": {"r²SCAN+rVV10": {"a_A": 3.37, "c_A": 4.358, "c_over_a": 1.293, "mean_u": 0.5302, "least_and_most_buckling_of_a_column_A": [-0.15, -0.09], "volume_per_cation_site_A3": 21.43, "by_element": {"Al": {"coordination": 4.2, "bond_A": 1.943, "bader_charge_e": 2.51}, "Sc": {"coordination": 4.7, "bond_A": 2.098, "bader_charge_e": 1.88}, "Zn": {"coordination": 3.9, "bond_A": 2.017, "bader_charge_e": 1.14}, "N": {"coordination": 4.2, "bond_A": 1.975, "bader_charge_e": -2.34}, "O": {"coordination": 3.9, "bond_A": 2.012, "bader_charge_e": -1.61}}}, "gap_eV": {"r²SCAN+rVV10": 2.28, "HSE06": 3.14}}}}, "lowest_free_path_found": {"search": "PET-MAD relaxed 10 paths, towards 1 reversed state. The one that was kept, by its r²SCAN+rVV10 top, began as the route by the layered hexagonal structure, taken by single columns. It has 21 high summits in PET-MAD, of which r²SCAN+rVV10 refined 1.", "barrier_meV_per_formula_unit": {"r²SCAN+rVV10": 77.8, "r²SCAN": 76.0, "PBEsol": 73.6, "LDA": 75.4, "HSE06": 75.2}, "r²SCAN+rVV10": {"barrier_eV_per_cell": 3.73, "barrier_over_the_lowest_uniform_one": 0.61, "columns_at_the_top": {"under a fifth of the way": 10, "on their way": 1, "over four fifths of the way": 13}}, "top": {"r²SCAN+rVV10": {"a_A": 3.242, "c_A": 4.988, "c_over_a": 1.538, "mean_u": 0.5188, "least_and_most_buckling_of_a_column_A": [-0.62, 0.63], "volume_per_cation_site_A3": 22.71, "by_element": {"Al": {"coordination": 3.9, "bond_A": 1.896, "bader_charge_e": 2.5}, "Sc": {"coordination": 4.0, "bond_A": 2.076, "bader_charge_e": 1.89}, "Zn": {"coordination": 3.7, "bond_A": 2.0, "bader_charge_e": 1.09}, "N": {"coordination": 3.8, "bond_A": 1.928, "bader_charge_e": -2.33}, "O": {"coordination": 3.3, "bond_A": 1.962, "bader_charge_e": -1.52}}}, "gap_eV": {"r²SCAN+rVV10": 2.97, "HSE06": 3.85}}}, "changes": {"from": "AlN with Sc on 25% of the cation sites, stress-free", "the barrier to uniform reversal by the layered hexagonal structure, in meV per formula unit": {"r²SCAN+rVV10": 10.9, "r²SCAN": 10.8, "PBEsol": 10.4, "LDA": 10.6, "HSE06": 11.6, "methods_agree_on_the_sign": "yes"}, "the barrier on the lowest free path found, in meV per formula unit": {"r²SCAN+rVV10": 2.6, "r²SCAN": 2.8, "PBEsol": 2.2, "LDA": 2.0, "HSE06": 2.9, "methods_agree_on_the_sign": "too close to tell"}, "the polarisation that reverses by the layered hexagonal structure, in μC/cm²": {"r²SCAN+rVV10": 0.4, "r²SCAN": 0.2, "PBEsol": 0.5, "LDA": 0.6, "methods_agree_on_the_sign": "too close to tell"}}, "r²SCAN+rVV10_structure_at_the_top_by_the_layered_hexagonal_structure": {"cell_A": [[10.109, 0.0, 0.0], [0.0, 11.673, 0.0], [0.0, 0.0, 8.716]], "fractional_positions": {"Al": "0.9970 0.0045 0.9643; 0.1576 0.2524 0.9669; 0.9981 0.1654 0.2150; 0.1662 0.4123 0.2094; 0.9944 0.0037 0.4651; 0.1586 0.2508 0.4614; 0.9969 0.1673 0.7138; 0.1561 0.4146 0.7175; 0.9976 0.4971 0.9613; 0.1587 0.9252 0.2240; 0.9997 0.5005 0.4646; 0.1552 0.7516 0.4688; 0.9927 0.6641 0.7146; 0.1576 0.9185 0.7061; 0.3290 0.1711 0.2137; 0.5014 0.4152 0.2128; 0.5052 0.2491 0.4594; 0.3313 0.4968 0.9612; 0.5064 0.7458 0.9577; 0.5038 0.9182 0.2163; 0.5053 0.7525 0.4709; 0.5074 0.9157 0.7129; 0.8371 0.2509 0.9573; 0.6734 0.1635 0.2242; 0.6726 0.9981 0.4624; 0.8357 0.2480 0.4714; 0.6727 0.1630 0.7063; 0.8377 0.4172 0.7102; 0.6738 0.5047 0.9636; 0.8337 0.7502 0.9586; 0.8395 0.9193 0.2183; 0.6717 0.4993 0.4645; 0.8388 0.7533 0.4686; 0.6759 0.6696 0.7083; 0.8371 0.9175 0.7101", "Sc": "0.1528 0.7512 0.9649; 0.3292 0.9962 0.9689; 0.5076 0.2506 0.9760; 0.3350 0.9989 0.4656; 0.3286 0.1716 0.7176; 0.5102 0.4173 0.7194; 0.3339 0.6671 0.2175; 0.3289 0.4917 0.4682; 0.3311 0.6713 0.7152; 0.6747 0.9969 0.9691; 0.8368 0.4113 0.2197; 0.6713 0.6713 0.2219", "Zn": "0.9866 0.6604 0.2098", "N": "0.9975 0.0054 0.2332; 0.1611 0.2488 0.2276; 0.0002 0.1653 0.4826; 0.1518 0.4093 0.4828; 0.9992 0.0035 0.7287; 0.1500 0.2548 0.7341; 0.9963 0.1679 0.9787; 0.1635 0.4169 0.9775; 0.0132 0.4969 0.2313; 0.9992 0.6641 0.4894; 0.1511 0.9141 0.4720; 0.9985 0.4995 0.7283; 0.1504 0.7584 0.7254; 0.9837 0.6572 0.9649; 0.1507 0.9227 0.9925; 0.3339 0.0020 0.2285; 0.5025 0.2472 0.2323; 0.3309 0.1804 0.4737; 0.5140 0.4111 0.4771; 0.3305 0.9875 0.7256; 0.5146 0.2417 0.7290; 0.3210 0.1745 0.9853; 0.5046 0.4291 0.9818; 0.3328 0.4859 0.2253; 0.4993 0.7608 0.2382; 0.3279 0.6775 0.4769; 0.5142 0.9141 0.4820; 0.3216 0.4925 0.7322; 0.5145 0.7531 0.7243; 0.3397 0.6635 0.9773; 0.5023 0.9039 0.9813; 0.6697 0.9985 0.2345; 0.8364 0.2376 0.2402; 0.6686 0.1636 0.4750; 0.8349 0.4160 0.4837; 0.6719 0.0001 0.7240; 0.8329 0.2493 0.7214; 0.6842 0.1700 0.9885; 0.8349 0.4133 0.9728; 0.6591 0.4954 0.2312; 0.8399 0.7633 0.2387; 0.6704 0.6656 0.4829; 0.8359 0.9194 0.4817; 0.6842 0.5088 0.7307; 0.8343 0.7549 0.7220; 0.6710 0.6689 0.9743; 0.8484 0.9097 0.9798", "O": "0.1633 0.7654 0.2392"}}, "run_times": ["one route's r²SCAN+rVV10 relaxations and elastic bands in our DFT code, with starts and steps from PET-MAD (96 atoms): 1,613 s on 8 vCPUs (Intel Xeon).", "a search for paths with PET-MAD, and its r²SCAN+rVV10 saddles in our DFT code, 2 runs (96 atoms): 2,004 to 8,827 s each on 16 vCPUs (Intel Xeon).", "r²SCAN+rVV10 single points in our DFT code, with a search for lower electronic states and Bader charges (96 atoms): 482 s on 8 vCPUs (AMD EPYC).", "the phases, bands and saddle relaxed again in r²SCAN, in our DFT code, with steps from PET-MAD (96 atoms): 1,066 s on 8 vCPUs (Intel Xeon).", "r²SCAN single points in our DFT code, with a search for lower electronic states (96 atoms): 892 s on 8 vCPUs (Intel Xeon).", "the phases, bands and saddle relaxed again in PBEsol, in our DFT code, with steps from PET-MAD (96 atoms): 326 s on 8 vCPUs (Intel Xeon).", "PBEsol single points in our DFT code, with a search for lower electronic states (96 atoms): 82 s on 8 vCPUs (Intel Xeon).", "the phases, bands and saddle relaxed again in LDA, in our DFT code, with steps from PET-MAD (96 atoms): 432 s on 8 vCPUs (AMD EPYC).", "LDA single points in our DFT code, with a search for lower electronic states (96 atoms): 77 s on 8 vCPUs (Intel Xeon).", "HSE06 single points in our DFT code, with a search for lower electronic states (96 atoms): 1,640 s on 16 vCPUs (Intel Xeon).", "r²SCAN+rVV10 single points in our DFT code, with a search for lower electronic states and Berry phases (96 atoms): 435 s on 8 vCPUs (Intel Xeon).", "r²SCAN single points in our DFT code, with a search for lower electronic states and Berry phases (96 atoms): 390 s on 8 vCPUs (AMD EPYC).", "PBEsol single points in our DFT code, with a search for lower electronic states and Berry phases (96 atoms): 103 s on 8 vCPUs (Intel Xeon).", "LDA single points in our DFT code, with a search for lower electronic states and Berry phases (96 atoms): 89 s on 8 vCPUs (AMD EPYC)."]}